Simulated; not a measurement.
{"material": "amorphous In₁₁Sn₇Se₅₂Te₃₀", "nominal_atomic_percent": {"In": 11.0, "Se": 52.0, "Sn": 7.0, "Te": 30.0}, "how_its_cells_were_made": "A learned potential (a NEP) cooled 6 melts of about 100 atoms (starting temperature 1200 K) at 0.7 to 2.1 K/ps, under 0.3 GPa, and another, PET-MAD, annealed them. VASP, in r²SCAN+rVV10 without spin, then relaxed each glass's atoms and volume at 0 K. The melts were cooled under a load, which was chosen to bring six trial glasses near their measured densities. So fast a quench leaves more disorder than a real glass has, and the composition may really crystallise or unmix.", "cell": "Number 1 of 6. One cell's values scatter about the glass's.", "atoms_in_the_cell": {"In": 10, "Se": 50, "Sn": 7, "Te": 29}, "structure": {"method": "A learned potential's quench, last relaxed in r²SCAN+rVV10 by our DFT code.", "cubic_cell_side_angstrom": 14.465, "positions_angstrom": {"In": [[0.97, 5.78, 12.4], [12.89, 3.34, 10.01], [1.57, 4.36, 1.53], [3.57, 6.51, 6.23], [6.33, 7.9, 7.88], [9.78, 2.21, 7.52], [10.56, 5.56, 7.68], [13.16, 3.11, 13.78], [6.76, 4.45, 6.93], [8.83, 12.04, 8.03]], "Se": [[7.04, 2.22, 8.33], [9.27, 4.26, 5.84], [7.57, 3.3, 2.13], [2.17, 8.54, 5.46], [9.68, 10.73, 5.96], [9.04, 14.4, 1.79], [12.9, 1.14, 11.48], [8.51, 10.6, 10.19], [3.87, 7.85, 8.9], [2.29, 10.26, 1.73], [0.84, 6.89, 0.48], [5.21, 0.8, 0.63], [10.6, 2.62, 13.4], [0.95, 3.83, 9.41], [8.73, 0.56, 5.68], [6.58, 7.54, 0.24], [5.86, 8.69, 3.33], [0.06, 12.2, 13.99], [2.09, 4.91, 4.33], [0.96, 7.82, 10.48], [12.46, 1.68, 7.35], [7.5, 5.99, 9.16], [7.17, 13.71, 6.86], [12.88, 5.19, 12.09], [3.93, 11.95, 10.13], [9.27, 7.71, 3.68], [6.61, 10.58, 2.09], [13.14, 0.41, 1.12], [13.35, 4.15, 1.85], [6.1, 10.31, 6.99], [6.1, 6.58, 5.52], [10.42, 6.07, 0.23], [4.28, 12.32, 4.56], [9.88, 10.14, 0.11], [5.46, 2.3, 5.02], [11.01, 12.79, 12.87], [10.54, 13.83, 9.11], [8.22, 0.29, 10.89], [13.19, 5.6, 7.39], [10.33, 3.8, 9.66], [7.17, 11.87, 13.93], [1.33, 3.25, 13.54], [9.9, 7.93, 8.4], [3.61, 6.2, 12.15], [4.29, 4.92, 1.34], [2.29, 1.85, 2.8], [3.87, 4.43, 7.76], [1.95, 0.87, 6.65], [4.88, 12.33, 13.52], [14.13, 13.46, 4.39]], "Sn": [[3.09, 2.99, 5.76], [5.03, 2.6, 2.5], [3.66, 9.89, 3.88], [10.8, 0.35, 14.46], [8.96, 7.96, 1.13], [3.8, 10.29, 8.13], [8.64, 12.46, 11.9]], "Te": [[5.8, 0.89, 11.53], [6.83, 12.26, 4.04], [11.54, 9.38, 7.03], [9.83, 6.65, 12.22], [4.66, 4.21, 13.32], [12.36, 9.57, 0.22], [0.64, 10.45, 12.14], [6.54, 3.44, 10.54], [0.23, 14.32, 10.22], [11.07, 5.96, 3.33], [13.43, 7.39, 3.77], [7.24, 2.31, 14.28], [11.6, 13.9, 4.95], [12.66, 9.85, 2.97], [1.34, 11.63, 7.82], [7.08, 6.82, 12.26], [2.33, 2.08, 10.59], [12.38, 10.44, 11.11], [13.01, 8.02, 9.88], [3.92, 10.37, 12.15], [0.22, 11.16, 5.3], [12.5, 1.96, 3.12], [10.24, 12.46, 2.92], [3.03, 8.22, 0.39], [1.84, 14.02, 13.61], [12.72, 12.52, 8.92], [2.7, 13.97, 1.8], [13.47, 3.51, 5.9], [3.68, 0.7, 8.47]]}}, "density": {"method": "The volume that VASP's r²SCAN+rVV10 gave after the learned potential's quench.", "known_error": "It was about 4% under the measured density in 32 chalcogenide glasses and films.", "g_per_cm3": 5.28}, "thermal_conductivity": {"method": "Calculated by the harmonic theory of Allen and Feldman, in r²SCAN+rVV10 without spin, by our plane-wave PAW DFT code. That relaxed the cell's atoms again at its volume, to 0.003 eV/Å, and found its force constants by perturbation theory, at 300 eV and Γ. They were interpolated to 4×4×4 wavevectors. The long-ranged forces of the Born charges are left out in this cell, where the filled and empty levels at that k-point, which may be a defect's, lie within 0.5 eV, and the levels there are smeared by 0.05 eV. A mode's diffusivity sums its couplings to the others by the heat flux, and we gave that sum's delta function a Gaussian's standard deviation of 0.32 meV, which is four spacings of the lower half of the modes. The modes have Bose–Einstein statistics, and the structure is frozen at every temperature. Anharmonicity, the long free paths of sound waves, any electrons' heat and a film's interfaces are left out.", "known_error": "It usually reads low, and it failed its check on changes. For about 35 chalcogenide glasses and films at room temperature, it gave a median of about 0.75 of the measured value, and 0.6 to 1.15 for eight in ten. Most bulk selenides read about 0.7, as did Ge₂Sb₂Te₅, the best-measured film, while one laboratory's films and two Te-rich glasses mostly read high. It followed the changes among bulk Ge–Ga–Se glasses, but among like tellurides it did worse than assuming none. Other temperatures are unchecked, and many such glasses soften or crystallise below 600 K.", "cautions": ["Some of these results are doubtful; see the notes after them."], "at_300_k_w_per_m_k": 0.146, "along_x_y_and_z_at_300_k_w_per_m_k": [0.138, 0.143, 0.158], "by_temperature_w_per_m_k": {"100 K": 0.136, "150 K": 0.142, "200 K": 0.144, "250 K": 0.145, "300 K": 0.146, "400 K": 0.147, "500 K": 0.147, "600 K": 0.147}, "notes_on_the_results": {"cautions": ["In this cell, some interpolated modes away from Γ are imaginary, and are left out."]}}, "notes_on_the_results": {"remarks": ["1 of the 6 melts showed Bragg peaks at first, and ended amorphous only when cooled again, faster."]}, "run_times": ["r²SCAN+rVV10 relaxation, perturbation theory and Allen–Feldman sums in our DFT code (96 atoms): 933 s on 16 vCPUs (AMD EPYC)."]}